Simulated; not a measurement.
{"material": "amorphous Hf₆₅Mg₂₇Sr₈ oxynitride with 6% N", "nominal_atomic_percent": {"Hf": 24.98, "Mg": 10.38, "N": 3.69, "O": 57.87, "Sr": 3.07}, "how_its_cells_were_made": "The learned potential PET-MAD-S 1.6 cooled 6 melts of about 102 atoms (starting temperature 4400 K) at 96 to 98 K/ps, with its pressure corrected to DFT's, to 45% of their starting temperature, and then to 300 K in a few ps. VASP, in r²SCAN+rVV10 without spin, then relaxed each glass's atoms and volume at 0 K. Springs kept the hot anions from pairing. So fast a quench leaves more disorder than a real glass has, and the composition may really crystallise or unmix.", "cell": "Number 1 of 6. One cell's values scatter about the glass's.", "atoms_in_the_cell": {"Hf": 25, "Mg": 10, "N": 4, "O": 57, "Sr": 3}, "structure": {"method": "A learned potential's quench, last relaxed in r²SCAN+rVV10 by our DFT code.", "cubic_cell_side_angstrom": 10.705, "positions_angstrom": {"Hf": [[4.62, 10.02, 8.58], [8.37, 6.74, 10.63], [8.06, 4.69, 8.17], [8.75, 9.23, 8.56], [3.6, 8.71, 3.66], [1.09, 4.43, 5.22], [2.69, 10.32, 0.51], [9.94, 1.97, 6.68], [10.04, 10.08, 0.72], [2.68, 4.85, 10.16], [6.22, 6.07, 3.0], [9.9, 1.82, 3.48], [0.72, 8.3, 5.1], [2.7, 0.92, 4.06], [2.89, 5.72, 2.75], [8.06, 9.15, 2.99], [4.49, 3.5, 5.13], [7.8, 3.82, 4.92], [1.1, 7.6, 0.01], [1.28, 2.45, 0.99], [3.4, 6.58, 6.8], [6.24, 1.88, 7.35], [0.04, 6.49, 7.55], [6.17, 1.1, 3.27], [5.87, 9.34, 5.7]], "Mg": [[6.68, 10.2, 0.09], [5.22, 4.37, 8.76], [4.28, 3.11, 1.66], [2.8, 2.26, 7.52], [10.01, 5.01, 2.37], [8.65, 6.76, 4.94], [4.73, 1.7, 10.3], [8.94, 9.91, 5.79], [10.47, 4.75, 9.85], [6.77, 7.36, 7.93]], "N": [[4.63, 3.17, 7.15], [10.03, 3.32, 4.97], [8.97, 6.91, 8.6], [5.23, 0.11, 6.83]], "O": [[3.03, 10.25, 2.47], [10.3, 6.23, 0.75], [4.28, 3.66, 10.29], [1.12, 6.14, 9.27], [7.12, 8.51, 9.68], [2.66, 6.48, 0.76], [6.98, 7.71, 3.99], [4.28, 2.14, 3.5], [3.3, 5.26, 4.88], [6.81, 3.16, 8.91], [6.79, 6.36, 1.13], [6.04, 0.69, 9.21], [6.24, 2.29, 5.18], [4.66, 9.85, 0.03], [7.9, 5.49, 6.27], [1.82, 5.19, 6.93], [10.26, 8.68, 6.89], [7.53, 8.77, 6.81], [10.44, 8.88, 9.7], [3.15, 1.58, 0.82], [4.49, 7.32, 2.58], [5.86, 1.92, 1.37], [4.79, 10.35, 4.19], [1.07, 9.07, 1.33], [10.13, 0.66, 5.14], [1.04, 5.03, 3.33], [9.02, 0.31, 7.52], [8.06, 2.91, 6.81], [4.68, 4.81, 2.48], [8.3, 5.34, 3.44], [3.77, 5.78, 8.67], [10.14, 3.08, 1.68], [8.6, 4.69, 10.25], [6.5, 5.81, 8.95], [3.21, 0.7, 8.88], [1.24, 3.49, 9.96], [9.39, 0.07, 2.47], [1.22, 1.61, 2.96], [7.91, 2.34, 3.29], [2.05, 9.91, 4.98], [8.57, 0.01, 10.24], [6.67, 10.2, 2.06], [6.0, 4.8, 4.63], [9.58, 8.54, 4.32], [4.39, 7.89, 5.36], [4.87, 8.1, 7.83], [10.08, 4.49, 7.88], [10.63, 6.31, 5.48], [0.94, 1.79, 7.5], [1.99, 7.49, 3.71], [1.86, 7.77, 6.85], [8.83, 8.41, 1.26], [2.47, 2.62, 5.32], [2.49, 8.8, 9.76], [7.38, 10.39, 4.59], [2.46, 4.06, 1.48], [0.81, 0.66, 0.09]], "Sr": [[4.91, 7.31, 10.52], [1.21, 10.15, 8.05], [7.94, 2.52, 0.36]]}}, "density": {"method": "The volume that VASP's r²SCAN+rVV10 gave after the learned potential's quench.", "known_error": "It was 4% from the measured density (root mean square) in 45 oxide glasses and dense films.", "g_per_cm3": 8.04}, "thermal_conductivity": {"method": "Calculated by the harmonic theory of Allen and Feldman, in r²SCAN+rVV10 without spin, by our plane-wave PAW DFT code. That relaxed the cell's atoms again at its volume, to 0.003 eV/Å, and found its force constants by perturbation theory, at 500 eV and Γ. They were interpolated to 4×4×4 wavevectors, with the long-ranged forces of the Born charges. A mode's diffusivity sums its couplings to the others by the heat flux, and we gave that sum's delta function a Gaussian's standard deviation of 1.2 meV, which is four spacings of the lower half of the modes. The modes have Bose–Einstein statistics, and the structure is frozen at every temperature. Anharmonicity, the long free paths of sound waves, any electrons' heat and a film's interfaces are left out.", "known_error": "It usually reads low, and it failed its check on films. For about 55 bulk oxide glasses at room temperature, it gave a median 0.8 of the measured value, and 0.65 to 1.1 for eight in ten. About a quarter of those were measured as diffusivities, which we multiplied by our own heat capacities. For 19 oxide and nitride films the median was 0.8 too, but that range was 0.5 to 1.6, and it predicted the changes between one laboratory's films no better than assuming none. In–Zn and In–Ga–Zn oxides read 0.45 to 0.75, and no oxide of Hf or Zr could be checked. Other temperatures are nearly unchecked, and the cold values can be much lower still, as Si₃N₄'s was at 100 K.", "at_300_k_w_per_m_k": 0.822, "along_x_y_and_z_at_300_k_w_per_m_k": [0.842, 0.831, 0.794], "by_temperature_w_per_m_k": {"100 K": 0.392, "150 K": 0.551, "200 K": 0.673, "250 K": 0.76, "300 K": 0.822, "400 K": 0.898, "500 K": 0.94, "600 K": 0.965}}, "dielectric_response": {"method": "Perturbation theory in r²SCAN+rVV10 by our DFT code, on a shifted 2×2×2 mesh, with the ions' part from the harmonic modes at Γ. One soft mode can dominate that part in a cell.", "known_error": "These weren't themselves checked against measurements. In 356 oxide cells both constants were a median 2% above those of a method in VASP, whose static constant erred by about 25% against measured oxides. That one was 1.6 to 1.8 times too high for five of nine films with much La or Zr, and only 0.4 to 0.6 of the four highest measured constants, those of Nb₂O₅, SrTa₂O₆, LaLuO₃ and a bismuth borate.", "electronic_dielectric_constant": 4.16, "static_dielectric_constant": 17.9, "mean_born_charges_e": {"Hf": 4.78, "Mg": 2.09, "N": -2.95, "O": -2.4, "Sr": 2.64}}, "run_times": ["r²SCAN+rVV10 relaxation, perturbation theory with a field and Allen–Feldman sums in our DFT code (99 atoms): 789 s on 16 vCPUs (AMD EPYC)."]}